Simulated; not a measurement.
{"material": "amorphous TeO₂", "defect": "H in place of O", "method": "These results are calculated by density functional theory, in the hybrid HSE06 unless a key names another functional. The film is modelled by 6 periodic cells, with no surface, which were chosen from 8 for a low energy and a wide gap. First the learned potential PET-MAD-S 1.6 quenched them from the melt at about 50 K/ps, with springs to keep hot anions from pairing. r²SCAN then aged each by keeping whichever of over 100 local disturbances lowered it, and r²SCAN+rVV10 relaxed it to zero stress. Plain r²SCAN then relaxed its atoms once more. Each site is a random O atom of a cell. The film only relaxes about the defect, and isn't melted or annealed with it, so an impurity that was there during growth may be bonded otherwise. Our plane-wave PAW DFT code relaxed each charge at fixed volume and spin, first in r²SCAN (500 eV) from distorted starts and from the neighbouring charges' structures, and then in HSE06 (450 eV) from the best of those, at Γ. Spin–orbit coupling and zero-point motion are left out. Charged cells have Kumagai and Oba's correction, and vertical levels that of Gake et al., both in our own code, with the film's dielectric constants from perturbation theory in r²SCAN, at Γ in one to three of its cells.", "known_error": "In our tests, mostly on vacancies, H and main-group guests in oxides and nitrides, a site's thermodynamic level in HSE06 moved by 0.05 eV in VASP at the same structures (root mean square), by 0.2 in a cell four times as large, and by 0.2 with 60% more starts, which moved a mean of six sites by 0.1. Most hardly moved, and a few by 1 eV or more. Those starts moved HSE06's vertical levels by 0.4 eV, and formation energies in both HSE06 and r²SCAN by 0.2, apart from two sites in Si₃N₄. Where we compared them, HSE06's gaps of such cells lay from about 1.5 eV under measured ones (SiO₂ and AlN) to about 1 over (Nb₂O₅), so whether a level near an edge is in a real film's gap isn't settled.", "check_against_measurements": "In HSE06, eleven vertical levels in amorphous oxides were 0.9 eV from measured absorption, photoemission and detrapping energies (root mean square), which misses our bar of 0.6, though an absorption also has the attraction that these leave out. The error in a change was 1.2 eV, against 2.1 for predicting none. HSE06's thermodynamic levels in two silicate glasses failed against redox potentials in melts: under 80% of pairs were in order, and changes were worse than predicting none. A melt compensates each charge and these cells don't, and the errors follow the defect's charge, by about 1 eV for each unit.", "definitions": "A level is the Fermi level at which two relaxed charges are equal in energy, whatever barrier lies between them. A vertical level keeps the atoms of its first charge, and has no attraction between electron and hole. Each method's edges are its own highest filled and lowest empty levels of the same cell with nothing added. They can be tail states, and they and the film's own traps can lie on the miscoordinated atoms that a fast quench leaves. U is the level at which a charge gains an electron less that at which it loses one. It is given only at sites where every carrier is on or beside the defect, so its mean needn't be the difference of the mean levels. A carrier counts as spread if under about half of it lies in a sphere of 15 atoms' volume. So small a cell can't hold a shallow, hydrogen-like state. A state with no unpaired electron is spin-restricted. Each method has its own state of each charge, which is the lowest that it found, except that one with a spread carrier has to be 0.7 eV lower to count, and one with a carrier trapped elsewhere 0.5 eV. Charges that weren't tried can be lower, as the film itself can trap further carriers. A bond is any contact within 0.45 Å of the covalent radii's sum that no third atom bridges at over 80°. Formation energies have the Fermi level at the method's own valence edge, and exchange atoms with H₂ molecules and O₂ molecules. They leave out what the glass itself gained, where undoing the defect shows a gain. An atom's spin or share is that in its Voronoi cell.", "charges_tried": ["+1", "0", "−1"], "site": "2 of 6", "place_angstrom": [7.7, 7.61, 0.22], "bonds_of_the_O_that_was_there_in_r2scan": "Te at 2.00, Te at 2.14, Te at 2.31 Å", "the_host_cells_atoms_by_number_of_bonds_in_r2scan": {"O": {"1": 3, "2": 61, "3": 4}, "Te": {"3": 4, "4": 23, "5": 7}}, "structure_before_relaxing_made_from_the_r2scan_host": {"lattice_angstrom": [[11.875, -0.274, -0.096], [-0.276, 11.321, -0.369], [-0.094, -0.368, 12.148]], "positions_angstrom": {"O1": [9.17, 8.44, 3.34], "O2": [10.8, 4.76, 4.4], "O3": [7.98, 9.29, 10.76], "O4": [1.72, 1.35, 4.71], "O5": [10.44, 8.82, 9.7], "O6": [8.08, 7.05, 5.63], "O7": [1.74, 7.91, 6.35], "O8": [5.51, 1.97, 8.51], "O9": [10.52, 5.66, -0.03], "O10": [5.07, 6.72, 0.19], "O11": [6.28, 2.93, 11.0], "O12": [9.37, 10.06, 1.0], "O13": [4.17, 10.46, 2.33], "O14": [1.58, 10.62, 2.7], "O15": [9.9, 0.14, 11.17], "O16": [0.99, 3.22, 6.39], "O17": [2.23, 3.52, 2.5], "O18": [8.88, -0.44, 8.78], "O19": [7.36, 4.9, 0.74], "O20": [0.76, 5.77, 2.8], "O21": [0.25, 9.66, 0.37], "O22": [8.53, 2.53, 0.25], "O23": [11.3, 3.49, 1.81], "O24": [9.16, 2.51, 4.29], "O25": [6.37, 0.88, 1.3], "O26": [0.35, 1.1, 0.58], "O27": [8.55, 2.21, 9.59], "O28": [0.3, 5.45, 7.47], "O29": [3.61, 11.14, 4.86], "O30": [8.28, 4.85, 3.25], "O31": [1.96, 0.86, 10.49], "O32": [6.3, 7.31, 8.41], "O33": [2.4, 10.84, -0.3], "O34": [9.06, -0.07, 3.71], "O35": [6.24, 4.85, 7.01], "O36": [5.52, 9.55, 0.29], "O37": [9.56, 2.47, 6.93], "O38": [11.2, 7.95, 7.11], "O39": [9.17, 9.71, 5.78], "O40": [3.91, 3.78, 5.82], "O41": [6.52, 9.47, 6.56], "O42": [0.54, 4.77, 10.27], "O43": [11.07, 10.39, 7.67], "O44": [6.29, 0.84, 3.87], "O45": [3.74, 2.68, 10.6], "O46": [1.04, 10.4, 5.82], "O47": [3.45, 1.93, 0.84], "O48": [1.85, 7.15, 0.04], "O49": [6.03, 10.06, 9.38], "O50": [10.93, 2.6, 11.46], "O51": [3.94, 6.44, 6.24], "O52": [4.9, 3.08, 2.72], "O53": [6.54, 3.3, 4.79], "O54": [8.67, 6.76, 9.83], "O55": [5.05, 7.75, 4.2], "O56": [4.21, 10.77, 7.48], "O57": [4.13, 5.55, 2.65], "O58": [2.5, 7.72, 3.89], "O59": [6.91, 4.81, 9.49], "O60": [3.84, 7.98, 10.49], "O61": [1.45, 7.14, 9.38], "O62": [10.05, 4.32, 8.85], "O63": [6.67, 6.88, 2.59], "O64": [2.94, 1.52, 7.27], "O65": [0.37, 8.28, 2.51], "O66": [1.61, 5.4, 5.06], "O67": [11.09, 0.78, 5.24], "Te68": [2.08, 4.7, 6.76], "Te69": [0.09, 4.82, 0.13], "Te70": [6.03, 10.66, 1.96], "Te71": [0.67, 7.16, 4.13], "Te72": [8.23, 6.32, 1.64], "Te73": [4.78, 7.26, 2.29], "Te74": [3.58, 8.12, 5.48], "Te75": [1.05, 1.15, 6.46], "Te76": [11.56, 5.77, 9.03], "Te77": [0.85, 9.36, 7.4], "Te78": [3.68, 0.81, 11.28], "Te79": [3.72, 3.85, 1.44], "Te80": [10.1, 9.98, 2.67], "Te81": [9.26, 0.92, 5.47], "Te82": [10.19, 2.45, 8.7], "Te83": [7.76, 8.7, 4.92], "Te84": [10.34, 1.6, 0.57], "Te85": [5.13, 3.48, 9.51], "Te86": [4.66, 0.97, 6.77], "Te87": [5.34, 4.9, 5.34], "Te88": [9.64, 9.16, 7.8], "Te89": [7.59, 5.99, 8.17], "Te90": [9.02, 4.38, 4.88], "Te91": [9.47, 8.36, -1.06], "Te92": [6.72, 2.46, 2.99], "Te93": [8.04, -0.22, 10.44], "Te94": [0.83, -0.55, 11.47], "Te95": [0.47, 3.98, 3.51], "Te96": [8.08, 3.63, 11.23], "Te97": [1.73, 9.13, 1.4], "Te98": [5.32, 9.12, 7.94], "Te99": [5.81, 7.73, 11.31], "Te100": [2.72, 6.45, 10.64], "Te101": [3.21, 0.54, 3.6], "H102": [7.7, 7.61, 0.22]}}, "gap_in_hse06_ev": 3.9, "gap_in_r2scan_ev": 3.06, "levels": [{"charges": "+1/0", "above_valence_edge_in_hse06_ev": 2.8, "below_conduction_edge_in_hse06_ev": 1.09, "above_valence_edge_in_r2scan_ev": 2.32, "notes_on_hse06": ["Here the spin changes on the atoms beside the H, and hardly on the H itself."]}, {"charges": "0/−1", "above_valence_edge_in_hse06_ev": 2.24, "below_conduction_edge_in_hse06_ev": 1.66, "above_valence_edge_in_r2scan_ev": 1.84, "notes_on_hse06": ["Here the spin changes on the atoms beside the H, and hardly on the H itself."]}, {"charges": "+1/−1", "above_valence_edge_in_hse06_ev": 2.52, "below_conduction_edge_in_hse06_ev": 1.38, "above_valence_edge_in_r2scan_ev": 2.08}], "vertical_levels": [{"from_charge": "0", "to_charge": "+1", "above_valence_edge_in_hse06_ev": 0.45, "below_conduction_edge_in_hse06_ev": 3.45}, {"from_charge": "0", "to_charge": "−1", "above_valence_edge_in_hse06_ev": 3.19, "below_conduction_edge_in_hse06_ev": 0.71}, {"from_charge": "−1", "to_charge": "0", "above_valence_edge_in_hse06_ev": 1.33, "below_conduction_edge_in_hse06_ev": 2.57}], "u_by_charge_in_hse06_ev": {"0": -0.57}, "states_in_hse06": [{"charge": "+1", "unpaired_electrons": 0, "lowest_of_the_charges_tried_at_fermi_levels": "below 2.52 eV", "formation_energy_in_hse06_ev": 0.64, "formation_energy_in_r2scan_ev": 1.24, "correction_included_in_hse06_ev": 0.03, "bonds_of_the_added_H": "Te at 1.76 Å", "unpaired_electrons_tried_in_either_method": [0], "starts": {"HSE06": 1, "r²SCAN": 10}, "largest_force_ev_per_angstrom": 0.048, "relaxed_positions_of_atoms_that_moved_over_0.15_angstrom": {"O3": [8.08, 9.37, 10.64], "O5": [10.56, 8.69, 9.66], "O7": [1.72, 7.92, 6.2], "O10": [5.06, 6.88, 0.09], "O12": [9.16, 9.9, 1.04], "O27": [8.68, 2.09, 9.64], "O32": [6.04, 7.1, 8.56], "O36": [5.43, 9.71, 0.19], "O41": [6.64, 9.27, 6.8], "O49": [5.73, 9.62, 9.57], "O56": [4.37, 10.75, 7.51], "O57": [4.21, 5.59, 2.48], "O59": [7.0, 4.61, 9.35], "O63": [6.71, 7.01, 2.42], "Te73": [4.82, 7.29, 2.09], "Te74": [3.61, 8.1, 5.31], "Te93": [8.26, -0.08, 10.4], "Te98": [5.2, 8.96, 7.91], "Te99": [5.66, 8.02, 11.07], "H102": [7.92, 7.4, 0.29]}}, {"charge": "0", "unpaired_electrons": 1, "carriers": "on or beside the defect", "formation_energy_in_hse06_ev": 3.44, "formation_energy_in_r2scan_ev": 3.56, "bonds_of_the_added_H": "Te at 1.69 Å", "atoms_with_most_spin": [{"atom": "Te99", "spin": 0.61, "from_the_added_atom_angstrom": 2.8, "bonds": "O at 1.92, O at 2.10, O at 2.14 Å"}, {"atom": "O10", "spin": 0.11, "from_the_added_atom_angstrom": 2.7, "bonds": "Te at 1.92, Te at 2.23 Å"}], "unpaired_electrons_tried_in_either_method": [1], "starts": {"HSE06": 1, "r²SCAN": 13}, "largest_force_ev_per_angstrom": 0.016, "relaxed_positions_of_atoms_that_moved_over_0.15_angstrom": {"O1": [9.74, 8.44, 3.74], "O2": [10.61, 5.17, 4.13], "O4": [1.87, 1.34, 4.76], "O5": [10.59, 8.55, 9.97], "O6": [8.97, 6.93, 5.73], "O7": [1.92, 7.95, 6.37], "O9": [10.68, 5.85, -0.35], "O10": [4.48, 7.04, -0.33], "O12": [9.03, 9.43, 1.25], "O13": [4.23, 10.5, 2.16], "O15": [9.92, 0.05, 11.44], "O16": [1.39, 3.13, 6.76], "O17": [2.03, 3.4, 2.52], "O18": [9.03, -0.51, 8.98], "O19": [7.89, 4.77, 0.92], "O21": [-0.03, 9.8, 0.49], "O24": [8.75, 2.48, 4.16], "O25": [6.65, -0.11, 0.85], "O26": [0.36, 1.26, 0.64], "O28": [0.1, 5.35, 7.3], "O29": [3.81, 11.18, 4.68], "O30": [7.82, 5.29, 3.77], "O31": [1.97, 0.83, 10.65], "O32": [5.94, 7.2, 8.84], "O33": [2.18, 10.71, -0.13], "O34": [9.04, -0.33, 3.8], "O35": [6.47, 5.38, 6.63], "O36": [5.92, 8.54, 1.27], "O37": [9.21, 2.45, 6.92], "O38": [11.36, 7.97, 7.19], "O39": [9.36, 9.71, 6.05], "O40": [3.94, 3.98, 6.18], "O41": [7.06, 8.62, 6.9], "O42": [0.48, 4.69, 10.03], "O43": [11.26, 10.34, 7.98], "O44": [6.37, 1.02, 3.53], "O48": [1.7, 7.05, -0.33], "O51": [4.07, 6.6, 6.09], "O52": [4.8, 3.23, 2.92], "O53": [6.33, 3.25, 5.03], "O54": [8.45, 6.66, 10.06], "O55": [5.0, 7.79, 3.86], "O56": [5.35, 10.84, 6.84], "O57": [3.52, 5.59, 2.74], "O59": [6.95, 4.61, 9.19], "O60": [3.48, 8.25, 10.07], "O61": [1.3, 7.07, 9.1], "O62": [9.91, 4.3, 8.77], "O63": [5.8, 6.0, 1.92], "O64": [3.05, 0.89, 7.38], "O65": [0.23, 8.37, 2.56], "O67": [10.98, 1.09, 5.2], "Te68": [2.05, 4.86, 6.79], "Te69": [0.17, 4.95, -0.17], "Te70": [6.17, 10.51, 2.14], "Te72": [7.57, 6.52, 1.47], "Te73": [4.34, 7.25, 2.16], "Te74": [3.59, 8.23, 5.33], "Te75": [1.22, 1.09, 6.47], "Te76": [11.46, 5.76, 8.85], "Te77": [1.02, 9.32, 7.47], "Te79": [3.63, 3.95, 1.67], "Te81": [9.16, 1.03, 5.37], "Te82": [10.05, 2.45, 8.57], "Te83": [8.27, 8.56, 5.05], "Te84": [10.38, 1.79, 0.65], "Te86": [4.78, 1.05, 6.61], "Te87": [5.24, 4.99, 5.27], "Te88": [9.81, 9.17, 7.98], "Te89": [7.43, 6.18, 8.31], "Te90": [9.04, 5.04, 5.11], "Te91": [9.47, 8.23, -0.96], "Te92": [6.88, 2.81, 3.29], "Te93": [8.14, -0.3, 10.62], "Te94": [0.72, -0.46, 11.55], "Te95": [0.38, 4.06, 3.4], "Te97": [1.57, 9.24, 1.32], "Te98": [5.51, 9.02, 7.87], "Te99": [5.07, 8.42, 11.42], "Te100": [2.72, 6.53, 10.35], "Te101": [3.33, 0.54, 3.46], "H102": [7.21, 6.96, -0.13]}}, {"charge": "−1", "unpaired_electrons": 0, "carriers": "on or beside the defect", "lowest_of_the_charges_tried_at_fermi_levels": "above 2.52 eV", "formation_energy_in_hse06_ev": 5.68, "formation_energy_in_r2scan_ev": 5.4, "correction_included_in_hse06_ev": 0.07, "bonds_of_the_added_H": "Te at 1.70 Å", "other_minima": [{"uncorrected_energy_over_this_in_hse06_ev": 0.8, "unpaired_electrons": 2, "carriers": "some trapped elsewhere in the film"}], "unpaired_electrons_tried_in_either_method": [0, 2], "starts": {"HSE06": 2, "r²SCAN": 20}, "largest_force_ev_per_angstrom": 0.032, "relaxed_positions_of_atoms_that_moved_over_0.15_angstrom": {"O1": [9.83, 8.47, 3.74], "O2": [10.65, 5.1, 4.14], "O3": [8.14, 9.16, 10.74], "O4": [1.88, 1.3, 4.8], "O5": [10.66, 8.51, 9.92], "O6": [9.0, 6.9, 5.66], "O7": [1.9, 7.84, 6.37], "O9": [10.59, 5.74, -0.23], "O10": [4.38, 6.99, -0.23], "O12": [9.11, 9.38, 1.22], "O13": [4.34, 10.62, 2.14], "O14": [1.72, 10.65, 2.58], "O15": [9.91, 0.05, 11.49], "O16": [1.49, 3.02, 6.89], "O17": [2.07, 3.41, 2.54], "O18": [9.11, -0.51, 8.98], "O19": [7.71, 4.88, 0.77], "O21": [0.01, 9.81, 0.43], "O24": [8.82, 2.54, 4.18], "O25": [6.82, -0.09, 0.9], "O26": [0.34, 1.23, 0.71], "O27": [8.55, 2.04, 9.7], "O28": [0.12, 5.21, 7.32], "O29": [3.84, 11.16, 4.66], "O30": [7.87, 5.17, 3.76], "O31": [1.9, 0.93, 10.67], "O32": [6.05, 7.17, 8.78], "O33": [2.17, 10.7, -0.28], "O34": [9.14, -0.27, 3.7], "O35": [6.53, 5.37, 6.6], "O36": [6.01, 8.44, 1.37], "O37": [9.13, 2.37, 6.95], "O38": [11.35, 7.91, 7.17], "O39": [9.39, 9.7, 6.03], "O40": [4.0, 3.94, 6.21], "O41": [7.11, 8.57, 6.83], "O42": [0.46, 4.68, 10.13], "O43": [11.31, 10.28, 7.95], "O44": [6.49, 1.06, 3.54], "O46": [1.07, 10.26, 5.87], "O48": [1.6, 7.48, -0.35], "O49": [6.16, 10.0, 9.26], "O51": [4.09, 6.56, 6.11], "O52": [4.85, 3.26, 2.89], "O53": [6.35, 3.24, 5.02], "O54": [8.52, 6.62, 10.03], "O55": [4.97, 7.78, 3.91], "O56": [5.41, 10.79, 6.77], "O57": [3.49, 5.63, 2.7], "O59": [6.99, 4.59, 9.18], "O60": [3.56, 8.14, 9.95], "O61": [1.32, 6.98, 9.05], "O62": [9.92, 4.21, 8.77], "O63": [5.78, 6.02, 1.96], "O64": [3.09, 0.77, 7.39], "O65": [0.26, 8.36, 2.45], "O66": [1.59, 5.18, 5.04], "O67": [10.99, 1.11, 5.27], "Te69": [0.1, 4.86, -0.05], "Te70": [6.26, 10.61, 2.19], "Te71": [0.54, 7.27, 3.96], "Te72": [7.45, 6.69, 1.33], "Te73": [4.34, 7.31, 2.14], "Te74": [3.58, 8.18, 5.34], "Te75": [1.28, 1.01, 6.52], "Te76": [11.48, 5.67, 8.86], "Te77": [1.05, 9.21, 7.46], "Te79": [3.66, 3.99, 1.67], "Te80": [10.22, 9.93, 2.55], "Te81": [9.18, 1.03, 5.35], "Te82": [10.02, 2.35, 8.58], "Te83": [8.31, 8.54, 5.02], "Te84": [10.35, 1.77, 0.71], "Te86": [4.81, 0.98, 6.59], "Te88": [9.84, 9.14, 7.97], "Te89": [7.52, 6.13, 8.28], "Te90": [9.07, 4.97, 5.12], "Te91": [9.54, 8.21, -0.99], "Te92": [6.96, 2.89, 3.28], "Te93": [8.15, -0.33, 10.6], "Te94": [0.65, -0.41, 11.53], "Te97": [1.69, 9.24, 1.12], "Te98": [5.59, 8.95, 7.87], "Te99": [4.99, 8.44, 11.52], "Te100": [2.67, 6.55, 10.45], "Te101": [3.34, 0.56, 3.44], "H102": [7.08, 7.11, -0.27]}}]}